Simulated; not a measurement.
{"property": "charge levels of a point defect", "host": "orthorhombic Si₂N₂O", "formula": "Si2N2O", "space_group": "Cmc2_1", "defect": "C on a site of N", "symbol": "C_N", "method": "The defects' values and the gaps are calculated by DFT, and not measured. The main ones are the hybrid HSE06's, with PBE0's and r²SCAN's beside them where those were obtained. The program is the DFT code, a plane-wave PAW code, at 420 eV, with one mean-value k-point in each supercell. In every functional the cell is held at r²SCAN's lattice, and the host's sites and the distances between them are r²SCAN's. At each charge r²SCAN relaxed many starts in the small cell (sites, bonds made or broken, spins and random moves), and the best of those in the main cell. HSE06 then relaxed the best few at the charges that might be stable, with further starts where a carrier might settle on one atom. PBE0, whose gap is wider, relaxed HSE06's lowest states again. Charged cells have Kumagai and Oba's correction (Phys. Rev. B 89, 195205), by our own code, with the static permittivity. Band edges are the perfect crystal's in the same functional, a hybrid's from a coarse mesh plus r²SCAN's change to a fine one, and they aren't shifted to the measured gap. As a check of the size, r²SCAN's lowest structures were relaxed again in the large cell. There is no spin–orbit coupling, dispersion term or vibrational energy. Each run's spin is collinear and fixed. Open shells with no net spin were tried only on dangling bonds in a covalent crystal, or where some moments had turned over by themselves. Holes on separate anions were mostly tried only with parallel spins, so their net spin is undecided.", "known_error": "Against 60 measured levels of pairs, most of them in Si and none a deep one in an oxide, this method's HSE06 missed by 0.09 eV on average and by at most 0.42, so close levels or spins may be in the wrong order, and 14 of the 60 came out metastable or at or beyond a band's edge. Against 18 measured binding energies HSE06 missed by 0.21 eV on average and by at most 0.74, nearly always binding too strongly. Other functionals' values weren't checked against measurements. Levels in wide-gap oxides and nitrides are probably less sure, since they move with the share of exact exchange. The large cell moved about 95% of r²SCAN's levels and bindings by 0.09 eV or less, though it tends to move a layered host's further. Searching 61 defects again, with three times the random moves, found a lower state in HSE06 for 5 of them, by 0.2 to 0.5 eV, and at 7 of 183 stable charges.", "definitions": "Each charge has the lowest sites, shape and spin that were found for it, so a level may join states on unlike sites. Levels are thermodynamic. Stable charges, structures and unlabelled values are HSE06's. A level at or just beyond an edge is of a localised state, and may lie inside the real gap, above all where HSE06's is too narrow. Another functional's values are for the same charges, from its own valence band, and may lie outside its own gap. They're left out where no such state was obtained in it, or its lowest isn't counted. A state isn't counted if a carrier has over 30% of its weight spread on the far half of the atoms, so shallow, hydrogen-like levels are missing, and such a donor or acceptor shows as charged across the gap. Nor is one in which the host breaks down at an extreme charge, by joining its anions with more holes than the parts bring or by further atoms leaving their sites, though most that have a milder charge's shape do count, as do most pairs with v_O at +2. Such states weren't searched in full. A state's energy is its cell's less the perfect cell's, with its electrons exchanged at the valence band's top and no reservoir for its atoms. Its nearest atoms are in Å from its middle. An atom's moment is the spin in its share of the cell, which can be a neighbour's dangling bond's. A small v is a vacancy.", "notes_with_values_in_HSE06_unless_they_name_another_method": [], "band_gap_eV": {"HSE06": 6.61, "PBE0": 7.36, "r2SCAN": 5.61}, "stable_charges_in_HSE06": [1, 0, -1], "charge_transition_levels": [{"transition": "(+1/0)", "above_valence_band_eV": {"HSE06": 0.13, "PBE0": 0.49, "r2SCAN": -0.35, "r2SCAN_in_the_large_cell": -0.35}, "below_conduction_band_in_HSE06_eV": 6.48}, {"transition": "(0/-1)", "above_valence_band_eV": {"HSE06": 2.68, "PBE0": 3.08, "r2SCAN": 2.07, "r2SCAN_in_the_large_cell": 2.07}, "below_conduction_band_in_HSE06_eV": 3.92}], "states": [{"method": "HSE06", "charge": 3, "stable_for_fermi_levels_eV": null, "net_spin_μB": 0, "structure": "One Si lies between the sites, with 1 O at 1.59 Å, 2 N at 1.66 to 1.91 Å, 1 C at 1.88 Å and 1 Si at 2.50 Å. One C lies between the sites, with 1 N at 1.32 Å and 2 Si at 1.88 to 1.95 Å. A 3-fold site of N is empty, 1.83 Å from the Si and 1.11 Å from the C. A 4-fold site of Si is empty, 1.06 Å from the Si and 1.15 Å from the C. The two empty sites are 1.72 Å apart. Those two atoms are 1.88 Å apart. Of the host's other atoms, these have drawn together: Si–Si from 3.04 to 2.52 Å and Si–N from 3.23 to 1.93 Å.", "energy_eV": {"HSE06": 137.33}, "of_which_Kumagai_Oba_correction_eV": 2.252}, {"method": "HSE06", "charge": 2, "stable_for_fermi_levels_eV": null, "net_spin_μB": 3, "structure": "One C lies on a 3-fold site of N, with 3 Si at 1.80 to 1.82 Å. Its largest moments, in μB, are 0.84 on C, 0.65 on N and 0.60 on N.", "energy_eV": {"HSE06": 137.594}, "of_which_Kumagai_Oba_correction_eV": 0.884}, {"method": "HSE06", "charge": 1, "stable_for_fermi_levels_eV": [0.0, 0.13], "net_spin_μB": 0, "structure": "One C lies on a 3-fold site of N, with 3 Si at 1.86 to 1.87 Å.", "energy_eV": {"HSE06": 136.592}, "of_which_Kumagai_Oba_correction_eV": 0.265, "nearest_atoms": ["C 0.00 0.00 0.00", "Si -0.44 -0.19 1.79", "Si 0.94 -1.37 -0.83", "Si -0.51 1.58 -0.85"], "next_state_found": {"method": "HSE06", "higher_by_eV": {"HSE06": 0.36}, "net_spin_μB": 2, "structure": "One C lies on a 3-fold site of N, with 3 Si at 1.80 to 1.82 Å. Its largest moments, in μB, are 0.83 on C and 0.63 on N."}}, {"method": "HSE06", "charge": 0, "stable_for_fermi_levels_eV": [0.13, 2.68], "net_spin_μB": 1, "structure": "One C lies on a 3-fold site of N, with 3 Si at 1.80 to 1.81 Å. Its largest moments, in μB, are 0.79 on C.", "energy_eV": {"HSE06": 136.719}, "of_which_Kumagai_Oba_correction_eV": 0, "nearest_atoms": ["C 0.00 0.00 0.00", "Si -0.36 -0.16 1.76", "Si 0.99 -1.29 -0.78", "Si -0.39 1.58 -0.79"]}, {"method": "HSE06", "charge": -1, "stable_for_fermi_levels_eV": [2.68, 6.61], "net_spin_μB": 0, "structure": "One C lies on a 3-fold site of N, with 3 Si at 1.74 Å.", "energy_eV": {"HSE06": 139.404}, "of_which_Kumagai_Oba_correction_eV": 0.267, "nearest_atoms": ["C 0.00 0.00 0.00", "Si 0.28 -0.12 1.71", "Si -1.03 -1.20 -0.72", "Si 0.29 1.55 -0.73"]}, {"method": "HSE06", "charge": -2, "stable_for_fermi_levels_eV": null, "net_spin_μB": 1, "structure": "One C lies on a 3-fold site of N, with 3 Si at 1.73 to 1.74 Å. Its largest moments, in μB, are 0.25 on Si and 0.24 on Si.", "energy_eV": {"HSE06": 146.847}, "of_which_Kumagai_Oba_correction_eV": 0.975}, {"method": "HSE06", "charge": -3, "stable_for_fermi_levels_eV": null, "net_spin_μB": 0, "structure": "One C lies on a 3-fold site of N, with 3 Si at 1.73 to 1.75 Å. Of the host's other atoms, these have drawn together: Si–Si from 2.94 to 2.25 Å. Of the host's other atoms, these have drawn apart: Si–N from 1.72 to 2.60 Å.", "energy_eV": {"HSE06": 153.419}, "of_which_Kumagai_Oba_correction_eV": 2.063}], "search": {"charges_tried": [-3, -2, -1, 0, 1, 2, 3], "r2SCAN_relaxations_in_the_small_cell": 514, "r2SCAN_relaxations_in_the_main_cell": 31, "HSE06_relaxations": 19}, "host_crystal": {"lattice": "relaxed in r²SCAN", "primitive_cell_Å": ["0.0000 0.0000 4.8561", "4.4422 2.7507 0.0000", "-4.4422 2.7507 0.0000"], "atoms_Å": ["Si -2.8714 3.5795 4.8557", "Si 2.8714 1.9219 2.4276", "Si 2.8714 3.5795 4.8557", "Si -2.8714 1.9219 2.4276", "O 0.0000 1.1598 0.2482", "O 0.0000 4.3416 2.6763", "N -2.5025 3.4336 3.1812", "N 2.5025 2.0679 0.7531", "N 2.5025 3.4336 3.1812", "N -2.5025 2.0679 0.7531"], "static_permittivity_in_r2SCAN_xx_yy_zz": [5.3, 6.1, 6.4], "supercells": {"small": {"atoms": 80, "nearest_image_Å": 10.4}, "main": {"atoms": 160, "nearest_image_Å": 13.5, "matrix": [[-2, 2, 1], [-2, -2, -1], [0, -2, 1]], "k_point": [0.23, 0.27, -0.25]}, "large": {"atoms": 320, "nearest_image_Å": 17.2}}}, "run_times": ["search of many r²SCAN relaxations, four at a time, in the small cell, 7 runs (80 atoms): 456 to 1,594 s each on 16 vCPUs (AMD EPYC).", "r²SCAN relaxation, in the main cell, 32 runs: 28 to 219 s each on 8 vCPUs (AMD EPYC).", "HSE06 band edges, in the primitive cell (10 atoms): 25 s on 32 vCPUs (AMD EPYC).", "r²SCAN band edges, in the primitive cell, 2 runs (10 atoms): 5 to 22 s each on 32 vCPUs (AMD EPYC).", "HSE06 relaxation, in the main cell, 20 runs: 5 to 18 s each on one H100.", "r²SCAN relaxation, in the large cell, 6 runs: 4 to 9 s each on one H100.", "PBE0 relaxation, in the main cell, 6 runs: 5 to 7 s each on one H100.", "PBE0 band edges, in the primitive cell (10 atoms): 18 s on 32 vCPUs (AMD EPYC)."]}